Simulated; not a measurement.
{"formula": "PaOBr3", "space_group": "C2/m", "property": "infrared spectrum", "method": {"name": "r²SCAN+rVV10, from the harmonic vibrations at Γ and the Born charges, with the response to a field in r²SCAN", "program": "dft", "known_error": "In our tests of r²SCAN on 200 measured infrared and Raman lines of 41 crystals, half of the frequencies were within 1.6% and nine in ten within 7%, soft ones worst, but no intensity was compared with a measurement."}, "notes": ["By symmetry, the optical modes are 10Ag + 5Bg, seen in Raman spectra alone; and 4Au + 8Bu, seen in infrared spectra alone.", "Only a few kinds of bond are examined in naming a mode's motion, so it may also stretch others.", "The lines are at their harmonic, transverse frequencies. Stability away from Γ wasn't calculated. Intensities are areas, averaged over directions and for a mole of the formula as it's written. A relative one has the largest as 100, and is null where symmetry forbids the line. Brackets give the direction of the field that is absorbed. Only the main shares of the kinetic energy are given.", "The values leave out spin–orbit coupling.", "The remaining notes are on the crystal's structure and ground state.", "Few compounds of Pa have been made, so a missing competing phase is likelier than usual.", "Where empty 5f levels set the gap, that in r²SCAN+rVV10 can be far narrower than a hybrid functional's, and we haven't tested it against measurement.", "With spin–orbit coupling a gap in r²SCAN+rVV10 is usually too narrow, so it needn't be nearer the real one than the gap without."], "caution": "The crystal's structure or ground state is in some doubt; see the notes after the results.", "structure": {"cell": {"a": 16.901, "b": 3.992, "c": 9.716, "beta": 118.69}, "sites": [["Pa", "4i", 0.2123, 0, 0.3144], ["O", "4i", 0.2704, 0, 0.585], ["Br", "4i", 0.0403, 0, 0.2492], ["Br", "4i", 0.3796, 0, 0.356], ["Br", "4i", 0.3332, 0, 0.935]], "relaxed_in": "r²SCAN+rVV10", "starting_structure": "a measured one from the Crystallography Open Database"}, "values": {"infrared_active_lines": 12, "strongest_line_cm-1": 339, "its_intensity_km_per_mol": 1683, "total_intensity_km_per_mol": 2677, "highest_polar_longitudinal_frequency_cm-1": 538, "lines": [{"frequency_cm-1": 27, "symmetry": "Ag", "relative_intensity": null, "raman_active": true, "kinetic_energy": "Br 84%, Pa 16%"}, {"frequency_cm-1": 38, "symmetry": "Ag", "relative_intensity": null, "raman_active": true, "kinetic_energy": "Br 50%, Pa 36%"}, {"frequency_cm-1": 49, "symmetry": "Bg", "relative_intensity": null, "raman_active": true, "kinetic_energy": "Br 93%"}, {"frequency_cm-1": 52, "symmetry": "Bu (⊥ b)", "relative_intensity": 0, "raman_active": false, "kinetic_energy": "Br 94%"}, {"frequency_cm-1": 57, "symmetry": "Bg", "relative_intensity": null, "raman_active": true, "kinetic_energy": "Br 98%"}, {"frequency_cm-1": 60, "symmetry": "Bu (⊥ b)", "relative_intensity": 0, "raman_active": false, "kinetic_energy": "Br 75%, Pa 23%"}, {"frequency_cm-1": 60, "symmetry": "Au (∥ b)", "relative_intensity": 0, "raman_active": false, "kinetic_energy": "Br 86%"}, {"frequency_cm-1": 63, "symmetry": "Au (∥ b)", "relative_intensity": 0, "raman_active": false, "kinetic_energy": "Br 86%"}, {"frequency_cm-1": 69, "symmetry": "Ag", "relative_intensity": null, "raman_active": true, "kinetic_energy": "Br 99%"}, {"frequency_cm-1": 75, "symmetry": "Ag", "relative_intensity": null, "raman_active": true, "kinetic_energy": "Br 95%"}, {"frequency_cm-1": 76, "symmetry": "Bg", "relative_intensity": null, "raman_active": true, "kinetic_energy": "Br 70%, Pa 30%"}, {"frequency_cm-1": 79, "symmetry": "Bu (⊥ b)", "relative_intensity": 0, "raman_active": false, "kinetic_energy": "Br 94%"}, {"frequency_cm-1": 92, "symmetry": "Au (∥ b)", "relative_intensity": 6, "raman_active": false, "kinetic_energy": "Br 79%, Pa 21%"}, {"frequency_cm-1": 102, "symmetry": "Bg", "relative_intensity": null, "raman_active": true, "kinetic_energy": "Pa 61%, Br 39%"}, {"frequency_cm-1": 116, "symmetry": "Ag", "relative_intensity": null, "raman_active": true, "kinetic_energy": "Br 46%, Pa 34%, O 20%"}, {"frequency_cm-1": 136, "symmetry": "Ag", "relative_intensity": null, "raman_active": true, "kinetic_energy": "O 61%, Br 27%"}, {"frequency_cm-1": 167, "symmetry": "Bu (⊥ b)", "relative_intensity": 5, "raman_active": false, "kinetic_energy": "Br 75%, Pa 25%"}, {"frequency_cm-1": 193, "symmetry": "Ag", "relative_intensity": null, "raman_active": true, "kinetic_energy": "Br 53%, Pa 47%"}, {"frequency_cm-1": 199, "symmetry": "Bu (⊥ b)", "relative_intensity": 0, "raman_active": false, "kinetic_energy": "Br 99%"}, {"frequency_cm-1": 215, "symmetry": "Ag", "relative_intensity": null, "raman_active": true, "kinetic_energy": "Br 90%"}, {"frequency_cm-1": 230, "symmetry": "Bu (⊥ b)", "relative_intensity": 4, "raman_active": false, "kinetic_energy": "Br 53%, O 26%, Pa 21%"}, {"frequency_cm-1": 240, "symmetry": "Ag", "relative_intensity": null, "raman_active": true, "kinetic_energy": "Br 57%, Pa 42%"}, {"frequency_cm-1": 283, "symmetry": "Bu (⊥ b)", "relative_intensity": 6, "raman_active": false, "kinetic_energy": "O 69%, Pa 23%"}, {"frequency_cm-1": 339, "symmetry": "Au (∥ b)", "relative_intensity": 100, "raman_active": false, "kinetic_energy": "O 95%", "motion": "stretches Pa–O"}, {"frequency_cm-1": 474, "symmetry": "Ag", "relative_intensity": null, "raman_active": true, "kinetic_energy": "O 98%", "motion": "stretches Pa–O"}, {"frequency_cm-1": 481, "symmetry": "Bu (⊥ b)", "relative_intensity": 36, "raman_active": false, "kinetic_energy": "O 94%", "motion": "stretches Pa–O"}, {"frequency_cm-1": 583, "symmetry": "Bg", "relative_intensity": null, "raman_active": true, "kinetic_energy": "O 100%", "motion": "stretches Pa–O"}]}, "ground_state": {"method": "r²SCAN+rVV10", "program": "dft", "energy_above_hull_meV_per_atom": 0, "magnetic_order": "none"}, "notes_on_the_results": {"notes": ["The Born charges, as means over directions and each element's atoms, are 5.61 for Pa, −2.86 for O and −0.91 for Br. A line's dipole needn't follow from the mean Born charges, since their principal values run from 4.32 to 7.66 for Pa, from −4.97 to −0.55 for O and from −2.04 to −0.13 for Br.", "The remaining notes are on the crystal's structure and ground state.", "The crystal's relaxation moved far from the starting structure."]}, "run_times": {"this_property": ["r²SCAN+rVV10 finite-difference Γ-point phonons with their ground state (10 atoms, 60 k-points): 8.8 min on 16 vCPUs (AMD EPYC).", "r²SCAN DFPT permittivity and Born charges with their ground state (10 atoms, 60 k-points, 80-point k-mesh for the field's response in a reduced basis, 240-point k-mesh for the sum of the electric susceptibility): 2.2 min on 16 vCPUs (AMD EPYC).", "Together these used 2.9 vCPU-hours."]}}